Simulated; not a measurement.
{"formula": "Y8Si3Te3S", "space_group": "R-3m", "property": "plasma frequency and Fermi velocity", "method": {"name": "r²SCAN+rVV10", "program": "The DFT code and BoltzTraP2 26.3.1", "known_error": "In our tests on 28 metals, its plasma frequencies missed the measured ones by 13% in the median and were mostly too high, most of all in the magnets Fe and FeSn, at 1.7 and 2.6 times the measured."}, "notes": ["BoltzTraP2 interpolated the bands from 65 irreducible k-points. The sums over the Fermi surface are at 300 K, without spin–orbit coupling. The plasma frequency is Drude's, unscreened. All electrons are taken to have one mean free path λ, which isn't calculated. Correlations that make electrons heavier are left out."], "structure": {"cell": {"a": 8.305, "c": 20.83}, "sites": [["Y", "6c", 0, 0, 0.2397], ["Y", "18h", 0.1633, 0.8367, 0.0928], ["Si", "9d", 0.5, 0, 0.5], ["Te", "9e", 0.5, 0, 0], ["S", "3b", 0, 0, 0.5]], "relaxed_in": "r²SCAN+rVV10", "starting_structure": "a calculated one from the Alexandria database"}, "values": {"plasma_frequency_eV": 2.35, "rms_fermi_velocity_1e5_m_per_s": 3.89, "resistivity_times_mean_free_path_1e-16_ohm_m2": 38.0, "lowest_plasma_frequency_eV": 2.0, "highest_plasma_frequency_eV": 2.5, "resistivity_times_mean_free_path_along_best_axis_1e-16_ohm_m2": 34.0, "resistivity_times_mean_free_path_along_worst_axis_1e-16_ohm_m2": 49.5}, "ground_state": {"method": "r²SCAN+rVV10", "program": "dft", "energy_above_hull_meV_per_atom": 86, "magnetic_order": "none"}, "notes_on_the_results": {"notes": ["The plasma frequency is 2.50 eV in the ab plane and 2.00 along c, with a root mean square of 2.35. On their own k-mesh, these sums have 0.38 states per eV and atom at the Fermi level.", "The resistivity times λ is 34.0 × 10⁻¹⁶ Ω m² in the ab plane and 49.5 along c, with a harmonic mean of 38.0."]}, "run_times": {"this_property": ["r²SCAN+rVV10 single point with band energies, 3 runs (15 atoms, 5×5×5 k-mesh): from 13 s (bands at 65 k-points) to 34 s (bands at 320 k-points) on 16 vCPUs, summing to 64 s.", "BoltzTraP2, band interpolation and Boltzmann transport, 2 runs (15 atoms, 4 bands): 3 s (32 irreducible k-points) and 3 s (65 irreducible k-points) on 4 vCPUs (AMD EPYC).", "Together these used 17 vCPU-minutes."]}}